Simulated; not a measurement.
{"molecule": "CrS3", "what": "The cross section and rate for the ionisation of chromium trisulfide by electrons, with its polarisability, in the gas", "formula": "CrS3", "about": "Each species is calculated as one molecule in vacuum, in its lowest form found. Molecules are chosen to fill series, and some have never been made.", "series": ["The ions of MS3, in the gas", "The ions of CrSₙ, in the gas"], "method": {"structure": "The lowest form found of the neutral, a singlet, from starts that the learned potential OrbMol-v2 proposed. It was relaxed in ωB97X-D3(BJ), in PySCF.", "cross_section": "The binary-encounter-Bethe (BEB) model of Kim and Rudd (Phys. Rev. A 50, 3954), a formula with no fitted constant, on the binding and kinetic energies of Hartree–Fock orbitals from PySCF 2.15.1. Those are in def2-TZVP. The level with the largest share (70%) of the orbital that ωB97X-D3(BJ)'s ion lacks is moved to ωB97M-V's vertical ionisation energy, as is any that lies above that, and the others keep Hartree–Fock's energies, which are often too deep. The rates depend strongly on those levels, so they're rougher than the peak. It's the total over all the ions that a collision gives, but leaves out excitation followed by autoionisation. Orbitals of like energies are listed together. Atoms beyond Ne have that basis uncontracted, and SBKJC core potentials, after Huo and Kim (Chem. Phys. Lett. 319, 576). Ionisation from those cores is left out.", "on_G₀W₀'s_levels": "The same sum, on ωB97X-D3(BJ)'s orbitals in that basis, with their binding energies from PySCF's G₀W₀ (density-fitted, by analytic continuation), and with no level moved. Each estimates a band of the photoelectron spectrum, without spin–orbit coupling, though beyond about 20 eV a real band often breaks up into satellites. Levels that DFT puts deeper than 40 eV only keep DFT's energies, and are marked so. A level's make-up is Löwdin's, in the free atoms' orbitals. Each spin has levels of its own, which only roughly stand for the ion's multiplets.", "dipole_and_polarisability": "ωB97M-V without its VV10 term, in PySCF, with all electrons in x2c-TZVPPall and diffuse functions. The polarisability is the electronic part alone, from the dipole in small static fields."}, "checks_against_measurements": ["On 1 measured peak cross section of a transition metal's compound, BEB on Hartree–Fock's levels is off by 0.30 Å² (2.0%), but that is too few to judge. BEB on G₀W₀'s levels is off by 9.7%.", "The rates, and the cross sections away from the peak, aren't checked.", "On 23 measured first photoelectron bands of transition metals' compounds (mostly closed shells), G₀W₀ is off by a mean of 0.25 eV (2.6%) and at most 0.7 eV, which passes the limit of 5% that was set beforehand. Their deeper levels aren't checked.", "On 16 measured polarisabilities (of hydrides, halides, three metallocenes and OsO4), ωB97M-V is off by a mean of 0.31 Å³ (3.6%), which passes the limit of 6% that was set beforehand, as do its trends. It had no case like this one, so this counts as unchecked."], "doubts": ["Some of these results are doubtful; see the notes after them."], "vertical_ionisation_energy_eV": {"ωB97M-V": 9.3, "PBE0-D3(BJ)": 9.33, "r²SCAN-D4": 9.23, "B2GP-PLYP-D3(BJ)": 9.82}, "Hartree–Fock_orbitals_[binding_eV,kinetic_eV,electrons]": [[8.3, 18.2, 1, "moved to the ionisation energy"], [9.8, 29.9, 2], [12.1, 21.2, 1], [12.1, 35.6, 1], [12.2, 25.8, 2], [12.7, 23.5, 2], [12.9, 20.0, 1], [13.3, 80.3, 2], [13.5, 20.1, 3], [14.0, 103.5, 2], [15.4, 119.7, 1], [22.7, 19.7, 2], [23.9, 15.9, 1], [26.8, 15.2, 2], [27.4, 13.1, 1], [56.5, 83.7, 1], [58.1, 82.5, 2], [67.0, 84.0, 3], [93.5, 45.7, 1], [101.3, 46.0, 1]], "BEB_cross_section_Å²": {"10 eV": 0.0997, "12 eV": 0.612, "15 eV": 2.38, "20 eV": 5.48, "30 eV": 9.31, "50 eV": 12.2, "70 eV": 12.6, "100 eV": 12.1, "200 eV": 9.5, "500 eV": 5.56, "1000 eV": 3.37}, "its_peak": {"eV": 68, "Å²": 12.6}, "BEB_rate_coefficient_for_Maxwellian_electrons_m³_per_s": {"kT = 2 eV": {"value": 3.9e-16, "with_the_methods'_highest_and_lowest_ionisation_energies": [3.5e-16, 3.9e-16]}, "kT = 3 eV": {"value": 3.1e-15, "with_the_methods'_highest_and_lowest_ionisation_energies": [2.9e-15, 3.1e-15]}, "kT = 5 eV": {"value": 1.9e-14, "with_the_methods'_highest_and_lowest_ionisation_energies": [1.9e-14, 2e-14]}, "kT = 10 eV": {"value": 9.6e-14, "with_the_methods'_highest_and_lowest_ionisation_energies": [9.4e-14, 9.6e-14]}}, "on_G₀W₀'s_levels": {"G₀W₀_levels_[binding_eV,kinetic_eV,electrons,make-up]": [[9.5, 32.9, 1, "86% S 3p"], [9.9, 23.4, 2, "91% S 3p"], [10.2, 21.1, 1, "100% S 3p"], [10.7, 50.5, 1, "65% S 3p, 25% Cr 3d"], [10.8, 24.3, 2, "91% S 3p"], [11.2, 19.7, 1, "95% S 3p"], [11.2, 78.1, 2, "61% Cr 3d, 36% S 3p"], [11.4, 35.0, 2, "83% S 3p"], [12.0, 37.7, 2, "70% S 3p, 28% Cr 3d"], [12.1, 78.0, 2, "54% Cr 3d, 39% S 3p"], [12.2, 25.4, 1, "86% S 3p"], [12.2, 97.0, 1, "59% Cr 3d, 32% S 3p"], [20.5, 17.9, 2, "90% S 3s"], [21.1, 14.2, 1, "76% S 3s"], [21.6, 16.2, 2, "93% S 3s"], [22.1, 13.3, 1, "80% S 3s"], [54.1, 83.1, 3, "99% Cr 3p", "DFT's"], [57.0, 84.0, 3, "99% Cr 3p", "DFT's"], [84.3, 45.6, 1, "97% Cr 3s", "DFT's"], [87.0, 45.9, 1, "97% Cr 3s", "DFT's"]], "BEB_cross_section_Å²": {"10 eV": 0.0462, "12 eV": 1.03, "15 eV": 3.62, "20 eV": 7.04, "30 eV": 11.4, "50 eV": 14.5, "70 eV": 14.8, "100 eV": 14.2, "200 eV": 11.0, "500 eV": 6.41, "1000 eV": 3.87}, "its_peak": {"eV": 66, "Å²": 14.9}, "BEB_rate_coefficient_for_Maxwellian_electrons_m³_per_s": {"kT = 2 eV": 5.6e-16, "kT = 3 eV": 4.4e-15, "kT = 5 eV": 2.6e-14, "kT = 10 eV": 1.2e-13}, "agreement": "Its first level, at 9.55 eV, is 3% above ωB97M-V's vertical ionisation energy. Its peak is 18% above that on Hartree–Fock's levels, and its rate at kT = 3 eV is 41% above theirs."}, "in_ωB97M-V": {"dipole_moment_D": 0.75, "mean_polarisability_Å³": 17.0}, "atoms_in_ωB97X-D3(BJ)_Å": "Cr 0.000 0.000 0.000; S -0.264 1.314 -1.508; S -1.238 0.225 1.576; S 1.921 -0.415 0.455", "notes_on_the_results": {"doubts": ["In ωB97M-V, CrS3 is a mixture of spins (⟨S²⟩ is 1.62, against 0.00 for a pure singlet), and no energy is corrected for that.", "In ωB97M-V, CrS3⁺ at the neutral's structure is a mixture of spins (⟨S²⟩ is 2.37, against 0.75 for a pure doublet), and no energy is corrected for that."]}, "run_times": ["ωB97X-D3(BJ) relaxations of a neutral species, with its vibrations, and its single points in four functionals and with spin–orbit coupling, and its ions at that structure, its Hartree–Fock orbitals and its dipole in small fields, in PySCF (4 atoms): 412 s on 4 vCPUs (AMD EPYC).", "ωB97X-D3(BJ) single points of a neutral and its cation, with the neutral's Hartree–Fock orbitals and G0W0 levels, in PySCF (4 atoms): 201 s on 4 vCPUs (AMD EPYC)."]}